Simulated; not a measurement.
{"formula": "C16H26N2O7", "space_group": "P1", "property": "relaxed structure and formation energy", "method": {"name": "r²SCAN+rVV10", "program": "dft", "known_error": "On molecular and organic crystals with hydrogen in our tests, none with a Hubbard U, it put 14 formation energies 0.1 eV per atom below their measured enthalpies, and made volumes 5% too small, on average. Its competing phases and elements may have used any of our builds. Put on one zero, their energies agreed within 0.13 meV per atom in nine of ten, but about one magnetic run in fifty ended in another state."}, "notes": ["The hull is built from a list of measured and predicted phases of these elements, in the same method. Most of those were relaxed by a learned potential and then loosely by DFT, which in a few left the potential's cell as it was.", "The formation energy leaves out zero-point energy, which matters with so much hydrogen, and in our tests those of compounds rich in N–H bonds lay 0.06 to 0.19 eV per atom below their measured enthalpies.", "An organic compound can lie far above the hull and still keep, since its bonds change only over high barriers.", "The groups are judged by their atoms' distances, and leave out bonds to metals.", "A label such as C1 counts that element's sites, in the structure's order.", "The formation energy is relative to graphite, H₂ molecules, O₂ molecules and N₂ molecules.", "Our list of phases has no other structure of this formula, so none was compared.", "The gap in r²SCAN+rVV10 is typically 20 to 30% too narrow, by our tests."], "values": {"formation_energy_eV_per_atom": -0.409, "energy_above_hull_meV_per_atom": 128, "cohesive_energy_eV_per_atom": 4.6, "band_gap_eV": 4.22, "gap_is_direct": false, "least_direct_gap_eV": 4.23, "density_g_per_cm3": 1.43, "volume_Å3_per_atom": 8.16, "magnetic_order": "none", "covalent_groups_of_non_metals_per_formula_unit": {"C12H19N2": 1, "C4H5O6": 1, "H2O": 1}, "dimensions_of_bonding": 1, "is_polar": true, "nearest_neighbours_Å": {"H–O": 0.97, "H–N": 1.03, "C–H": 1.08, "C–O": 1.22, "C–N": 1.34}, "neighbours": {"C1, C10 and C15": "2 H at 1.09 to 1.10 Å (107° apart) and 2 C at 1.52 to 1.53 Å (C–C–C 110 to 112°)", "C2 and C8": "2 O at 1.22 to 1.30 Å (125 to 127° apart) and 1 C at 1.52 Å", "C3 and C14": "1 N at 1.34 to 1.35 Å and 2 C at 1.39 to 1.51 Å", "C4 and C6": "1 H at 1.10 Å, 1 O at 1.41 to 1.42 Å and 2 C at 1.52 to 1.53 Å", "C5 and C7": "3 H at 1.09 Å and 1 C at 1.50 to 1.52 Å", "C9 and C13": "1 H at 1.09 to 1.10 Å, 1 N at 1.50 to 1.51 Å and 2 C at 1.51 to 1.53 Å", "C11, C12 and C16": "1 H at 1.08 Å and 2 C at 1.38 to 1.40 Å (C–C–C 118 to 119°)", "H1, H2, H3, H4, H5, H8, H9, H10, H11, H12, H13, H14, H18, H19, H22, H23, H24, H25 and H26": "1 C at 1.08 to 1.10 Å", "H6, H15 and H20": "1 O at 0.97 to 0.98 Å, facing 1 O at 1.81 to 1.96 Å (O–H···O 122 to 173°)", "H7": "1 O at 1.00 Å, facing 1 N at 1.76 Å (O–H···N 175°)", "H16": "1 N at 1.03 Å, facing 1 O at 2.04 Å (N–H···O 128°)", "H17": "1 N at 1.05 Å, facing 1 O at 1.73 Å (N–H···O 173°)", "H21": "2 O at 1.09 and 1.34 Å (175° apart)", "O1 and O2": "1 H at 0.97 to 1.00 Å and 1 C at 1.41 to 1.42 Å", "O3 and O7": "1 C at 1.22 to 1.25 Å", "O4": "2 H at 0.97 and 0.98 Å (107° apart)", "O5": "1 H at 1.09 Å and 1 C at 1.30 Å", "O6": "1 C at 1.26 Å and 1 H at 1.34 Å", "N1": "2 C at 1.34 and 1.35 Å (119° apart)", "N2": "2 H at 1.03 and 1.05 Å (109° apart) and 2 C at 1.50 and 1.51 Å (C–N–C 112°)"}, "lowest_mixture_of_other_formulas": [{"formula": "H2O", "space_group": "R-3", "share_of_atoms": 0.294, "formation_energy_eV_per_atom": -1.067, "structure_is_from": "the Materials Project"}, {"formula": "C", "share_of_atoms": 0.284}, {"formula": "NH3·H2O", "space_group": "Pbca", "share_of_atoms": 0.275, "formation_energy_eV_per_atom": -0.675}, {"formula": "CH4", "space_group": "I-43m", "share_of_atoms": 0.147, "formation_energy_eV_per_atom": -0.258, "structure_is_from": "the Materials Project"}], "energy_above_that_mixture_meV_per_atom": 128}, "structure": {"cell": {"a": 7.381, "b": 7.415, "c": 7.914, "alpha": 75.16, "beta": 87.96, "gamma": 83.6}, "sites": [["C", "1a", 0, 0, 0], ["C", "1a", 0.0026, 0.4665, 0.2293], ["C", "1a", 0.0992, 0.8299, 0.5533], ["C", "1a", 0.1961, 0.5047, 0.2545], ["C", "1a", 0.2833, 0.8317, 0.6262], ["C", "1a", 0.3057, 0.323, 0.3545], ["C", "1a", 0.4436, 0.2204, 0.8603], ["C", "1a", 0.492, 0.376, 0.3851], ["C", "1a", 0.6415, 0.2142, 0.9084], ["C", "1a", 0.7738, 0.1695, 0.7696], ["C", "1a", 0.7725, 0.8127, 0.4062], ["C", "1a", 0.811, 0.7051, 0.575], ["C", "1a", 0.8711, 0.055, 0.1381], ["C", "1a", 0.8998, 0.9284, 0.3196], ["C", "1a", 0.9718, 0.1475, 0.8265], ["C", "1a", 0.9751, 0.714, 0.6495], ["H", "1a", 0.0086, 0.2817, 0.8413], ["H", "1a", 0.0069, 0.6319, 0.7813], ["H", "1a", 0.0609, 0.1094, 0.7252], ["H", "1a", 0.1393, 0.9871, 0.047], ["H", "1a", 0.1918, 0.6061, 0.3341], ["H", "1a", 0.1892, 0.5752, 0.0056], ["H", "1a", 0.2183, 0.0983, 0.3062], ["H", "1a", 0.2393, 0.2799, 0.4827], ["H", "1a", 0.2759, 0.8184, 0.7668], ["H", "1a", 0.3457, 0.9584, 0.5624], ["H", "1a", 0.3736, 0.7124, 0.6043], ["H", "1a", 0.3528, 0.2461, 0.9652], ["H", "1a", 0.4144, 0.3329, 0.7423], ["H", "1a", 0.4187, 0.0879, 0.8332], ["H", "1a", 0.5021, 0.6725, 0.045], ["H", "1a", 0.5914, 0.1062, 0.172], ["H", "1a", 0.6487, 0.9383, 0.0627], ["H", "1a", 0.6459, 0.8018, 0.3464], ["H", "1a", 0.6672, 0.3465, 0.9362], ["H", "1a", 0.7161, 0.6376, 0.0393], ["H", "1a", 0.7566, 0.3389, 0.3412], ["H", "1a", 0.7128, 0.6147, 0.645], ["H", "1a", 0.7411, 0.0401, 0.74], ["H", "1a", 0.7511, 0.2823, 0.6508], ["H", "1a", 0.8927, 0.197, 0.1422], ["H", "1a", 0.9739, 0.8617, 0.9865], ["O", "1a", 0.2799, 0.5776, 0.091], ["O", "1a", 0.3163, 0.1821, 0.2637], ["O", "1a", 0.5057, 0.4965, 0.4631], ["O", "1a", 0.6123, 0.7339, 0.0092], ["O", "1a", 0.6281, 0.2881, 0.3196], ["O", "1a", 0.9219, 0.3862, 0.3664], ["O", "1a", 0.9414, 0.513, 0.0766], ["N", "1a", 0.06, 0.9369, 0.392], ["N", "1a", 0.6784, 0.0679, 0.0793]], "relaxed_in": "r²SCAN+rVV10", "before_relaxation": {"source": "a measured one from the Crystallography Open Database", "space_group": "P1", "cell": {"a": 7.451, "b": 7.592, "c": 8.063, "alpha": 74.72, "beta": 88.22, "gamma": 83.52}, "sites": [["C", "1a", 0, 0, 0], ["C", "1a", 0.0026, 0.466, 0.2222], ["C", "1a", 0.1045, 0.8276, 0.543], ["C", "1a", 0.195, 0.5034, 0.2506], ["C", "1a", 0.2892, 0.83, 0.6145], ["C", "1a", 0.3069, 0.3267, 0.347], ["C", "1a", 0.4491, 0.2259, 0.8594], ["C", "1a", 0.4935, 0.378, 0.3763], ["C", "1a", 0.647, 0.2161, 0.9066], ["C", "1a", 0.7757, 0.1672, 0.7712], ["C", "1a", 0.7791, 0.8146, 0.3984], ["C", "1a", 0.8192, 0.7045, 0.5636], ["C", "1a", 0.8752, 0.0572, 0.1357], ["C", "1a", 0.9035, 0.9294, 0.3147], ["C", "1a", 0.973, 0.1433, 0.8273], ["C", "1a", 0.9831, 0.7122, 0.6358], ["H", "1a", 0.0075, 0.2622, 0.8374], ["H", "1a", 0.0128, 0.6388, 0.7485], ["H", "1a", 0.0515, 0.1039, 0.7395], ["H", "1a", 0.1273, 0.9881, 0.0367], ["H", "1a", 0.1893, 0.5936, 0.3219], ["H", "1a", 0.2027, 0.592, 0.0125], ["H", "1a", 0.2385, 0.1185, 0.294], ["H", "1a", 0.2492, 0.2787, 0.4613], ["H", "1a", 0.28, 0.8152, 0.7388], ["H", "1a", 0.3355, 0.9472, 0.5594], ["H", "1a", 0.3716, 0.729, 0.5917], ["H", "1a", 0.3725, 0.2537, 0.9523], ["H", "1a", 0.4228, 0.3226, 0.753], ["H", "1a", 0.4246, 0.1076, 0.8426], ["H", "1a", 0.5117, 0.6934, 0.038], ["H", "1a", 0.607, 0.1073, 0.1597], ["H", "1a", 0.6558, 0.9623, 0.068], ["H", "1a", 0.6685, 0.8108, 0.3446], ["H", "1a", 0.6706, 0.3387, 0.9201], ["H", "1a", 0.7001, 0.671, 0.009], ["H", "1a", 0.7263, 0.3293, 0.3285], ["H", "1a", 0.7355, 0.6257, 0.6254], ["H", "1a", 0.7459, 0.0518, 0.7488], ["H", "1a", 0.7591, 0.2655, 0.6626], ["H", "1a", 0.9022, 0.1817, 0.1408], ["H", "1a", 0.9731, 0.8792, 0.988], ["O", "1a", 0.278, 0.5806, 0.091], ["O", "1a", 0.3169, 0.1904, 0.256], ["O", "1a", 0.5067, 0.4933, 0.4547], ["O", "1a", 0.6077, 0.7433, 0.0153], ["O", "1a", 0.6274, 0.2937, 0.3113], ["O", "1a", 0.9242, 0.3828, 0.3567], ["O", "1a", 0.9414, 0.5171, 0.0735], ["N", "1a", 0.0645, 0.936, 0.3852], ["N", "1a", 0.6825, 0.0746, 0.0777]]}}, "measured": ["Measured at 173 K: a = 7.451 Å, b = 7.592 Å, c = 8.063 Å, α = 74.72°, β = 88.22° and γ = 83.52° (Journal of the American Chemical Society, 2013; COD 4120744). The relaxed volume is 4.8% smaller. In the measured cell, the relaxed fractional coordinates put every atom but H within 0.13 Å of its measured place, and every H within 0.30 Å. A measured place of H is often rough, above all where it was found with X-rays, which hardly see H and put it too near the atom that it is bonded to."], "notes_on_the_results": {"notes": ["DFT reaches this structure both by itself and after a learned potential has taken the relaxation's first steps. No distortion of lower symmetry was looked for, except any that an order of spins or orbitals brings, so the crystal may be unstable against one.", "The strongest bonds, judged by their lengths, form chains and separate C₁₂H₁₉N₂ and H₂O groups, and the shortest contact between those is H–O at 1.73 Å. Between atoms other than H it is O–N at 2.76 Å.", "No moments survive from a start with parallel spins.", "The band gap is indirect, from the zone-boundary point k = (0.5, 0.5, 0) to the zone-boundary point k = (0.5, 0, 0.5). The least direct gap lies at the zone-boundary point k = (0.5, 0, 0). Here k is in the reciprocal axes of the conventional cell."]}, "run_times": {"relaxation_and_ground_state": ["The learned potential PET-MAD, first guess at the structure, which DFT may not use (51 atoms): 67 s on 4 vCPUs (AMD EPYC).", "r²SCAN+rVV10 single point, 2 runs (51 atoms, 3×3×3 k-mesh, spin-polarised): 13 to 19 s each on 16 vCPUs (AMD EPYC).", "r²SCAN+rVV10 relaxation, 3 runs (51 atoms): from 30 s (96 k-points, 2 steps) to 54 s (3×3×3 k-mesh, 15 steps) on 16 vCPUs (AMD EPYC), summing to 1.9 min.", "r²SCAN+rVV10 single point with band energies, 2 runs (51 atoms, 3×3×3 k-mesh): 24 s (bands at 74 k-points) and 32 s (bands at 104 k-points) on 16 vCPUs (AMD EPYC).", "Together these used 59 vCPU-minutes."]}}